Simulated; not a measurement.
{"material": "amorphous Al₇₆Ba₁₂Sr₁₂ oxynitride with 31% N", "nominal_atomic_percent": {"Al": 34.63, "Ba": 5.47, "N": 16.88, "O": 37.56, "Sr": 5.47}, "how_its_cells_were_made": "The learned potential PET-MAD-S 1.6 cooled 6 melts of about 101 atoms (starting temperature 3400 to 4000 K) at 75 to 89 K/ps, with its pressure corrected to DFT's, to 45% of their starting temperature, and then to 300 K in a few ps. VASP, in r²SCAN+rVV10 without spin, then relaxed each glass's atoms and volume at 0 K. Springs kept the hot anions from pairing. So fast a quench leaves more disorder than a real glass has, and the composition may really crystallise or unmix.", "cell": "Number 1 of 6. One cell's values scatter about the glass's.", "atoms_in_the_cell": {"Al": 35, "Ba": 5, "N": 17, "O": 38, "Sr": 6}, "structure": {"method": "A learned potential's quench, last relaxed in r²SCAN+rVV10 by our DFT code.", "cubic_cell_side_angstrom": 11.028, "positions_angstrom": {"Al": [[0.11, 9.85, 10.86], [10.74, 3.45, 8.48], [5.63, 5.22, 8.2], [2.32, 2.43, 8.07], [4.75, 6.99, 6.4], [2.17, 3.14, 2.56], [10.03, 0.95, 8.72], [9.31, 3.3, 10.72], [6.38, 7.23, 10.66], [6.39, 10.11, 6.67], [9.68, 9.8, 7.39], [7.81, 7.56, 7.08], [1.88, 8.29, 3.76], [8.62, 8.62, 1.29], [10.05, 7.83, 4.98], [3.52, 9.43, 5.9], [8.79, 0.55, 0.82], [7.55, 3.03, 2.03], [4.99, 4.12, 3.92], [3.46, 3.33, 10.65], [4.99, 2.24, 6.76], [0.33, 7.36, 1.53], [2.39, 5.54, 8.45], [10.5, 10.24, 2.93], [7.76, 9.09, 4.08], [6.2, 4.75, 0.69], [6.15, 9.9, 0.71], [0.81, 1.72, 10.95], [6.88, 5.91, 5.45], [1.39, 8.23, 6.88], [3.59, 1.51, 4.83], [9.49, 5.29, 6.44], [10.3, 2.3, 2.68], [1.2, 4.56, 0.13], [8.19, 9.62, 9.52]], "Ba": [[3.78, 10.47, 9.14], [9.38, 5.42, 3.09], [0.88, 0.4, 5.55], [8.2, 2.17, 5.77], [1.84, 5.1, 5.17]], "N": [[7.97, 7.51, 5.09], [2.58, 7.85, 5.42], [1.96, 2.97, 0.67], [9.12, 2.46, 9.1], [5.16, 5.76, 4.84], [10.16, 1.96, 0.77], [7.85, 9.33, 7.72], [5.21, 2.46, 4.88], [6.41, 6.44, 7.16], [3.09, 1.91, 6.56], [7.89, 4.01, 0.52], [7.09, 9.18, 2.24], [9.8, 10.08, 1.2], [0.98, 8.32, 0.12], [9.99, 10.17, 9.32], [10.76, 8.8, 6.37], [5.06, 8.84, 6.58]], "O": [[9.83, 0.51, 7.03], [0.42, 7.38, 3.33], [4.89, 11.0, 1.02], [6.18, 4.01, 2.55], [9.09, 6.47, 7.69], [8.12, 4.71, 5.47], [5.66, 3.49, 7.84], [9.5, 9.14, 3.82], [0.52, 3.45, 3.14], [7.11, 10.43, 5.04], [7.45, 10.78, 10.65], [1.35, 0.1, 10.96], [5.35, 8.67, 10.64], [3.35, 4.26, 3.17], [9.61, 7.19, 1.3], [5.87, 0.71, 7.37], [1.03, 5.78, 1.27], [10.78, 4.38, 10.1], [10.52, 6.13, 5.32], [10.3, 0.82, 3.54], [1.1, 9.88, 3.47], [2.62, 1.64, 3.36], [1.4, 6.92, 8.13], [3.93, 5.83, 7.68], [6.04, 5.71, 9.85], [5.05, 3.55, 0.13], [10.27, 3.8, 6.86], [3.44, 2.15, 9.37], [2.68, 5.01, 10.15], [5.96, 6.45, 1.17], [0.68, 1.85, 8.95], [2.31, 9.76, 7.24], [8.8, 3.01, 3.25], [7.97, 8.15, 10.55], [3.75, 10.74, 4.71], [7.47, 1.32, 1.67], [3.1, 8.23, 2.49], [1.56, 4.04, 7.99]], "Sr": [[5.22, 7.52, 3.17], [2.74, 10.66, 1.92], [10.32, 6.95, 9.67], [6.52, 2.13, 9.72], [5.86, 0.52, 3.25], [3.18, 7.2, 0.36]]}}, "density": {"method": "The volume that VASP's r²SCAN+rVV10 gave after the learned potential's quench.", "known_error": "It was 4% from the measured density (root mean square) in 45 oxide glasses and dense films.", "g_per_cm3": 3.72}, "thermal_conductivity": {"method": "Calculated by the harmonic theory of Allen and Feldman, in r²SCAN+rVV10 without spin, by our plane-wave PAW DFT code. That relaxed the cell's atoms again at its volume, to 0.003 eV/Å, and found its force constants by perturbation theory, at 500 eV and Γ. They were interpolated to 4×4×4 wavevectors, with the long-ranged forces of the Born charges. A mode's diffusivity sums its couplings to the others by the heat flux, and we gave that sum's delta function a Gaussian's standard deviation of 1.3 meV, which is four spacings of the lower half of the modes. The modes have Bose–Einstein statistics, and the structure is frozen at every temperature. Anharmonicity, the long free paths of sound waves, any electrons' heat and a film's interfaces are left out.", "known_error": "It usually reads low, and it failed its check on films. For about 55 bulk oxide glasses at room temperature, it gave a median 0.8 of the measured value, and 0.65 to 1.1 for eight in ten. About a quarter of those were measured as diffusivities, which we multiplied by our own heat capacities. For 19 oxide and nitride films the median was 0.8 too, but that range was 0.5 to 1.6, and it predicted the changes between one laboratory's films no better than assuming none. In–Zn and In–Ga–Zn oxides read 0.45 to 0.75, and no oxide of Hf or Zr could be checked. Other temperatures are nearly unchecked, and the cold values can be much lower still, as Si₃N₄'s was at 100 K.", "at_300_k_w_per_m_k": 0.863, "along_x_y_and_z_at_300_k_w_per_m_k": [0.879, 0.911, 0.797], "by_temperature_w_per_m_k": {"100 K": 0.373, "150 K": 0.557, "200 K": 0.692, "250 K": 0.791, "300 K": 0.863, "400 K": 0.955, "500 K": 1.01, "600 K": 1.04}}, "dielectric_response": {"method": "Perturbation theory in r²SCAN+rVV10 by our DFT code, on a shifted 2×2×2 mesh, with the ions' part from the harmonic modes at Γ. One soft mode can dominate that part in a cell.", "known_error": "These weren't themselves checked against measurements. In 356 oxide cells both constants were a median 2% above those of a method in VASP, whose static constant erred by about 25% against measured oxides. That one was 1.6 to 1.8 times too high for five of nine films with much La or Zr, and only 0.4 to 0.6 of the four highest measured constants, those of Nb₂O₅, SrTa₂O₆, LaLuO₃ and a bismuth borate.", "electronic_dielectric_constant": 3.37, "static_dielectric_constant": 10.8, "mean_born_charges_e": {"Al": 2.51, "Ba": 2.71, "N": -2.3, "O": -2.03, "Sr": 2.46}}, "run_times": ["r²SCAN+rVV10 relaxation, perturbation theory with a field and Allen–Feldman sums in our DFT code (101 atoms): 429 s on 16 vCPUs (AMD EPYC)."]}